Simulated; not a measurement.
{"formula": "Cu2ZnMnS4", "space_group": "I-42m", "property": "magnetocrystalline anisotropy and orbital moments", "method": {"name": "r²SCAN with spin–orbit coupling, in the projected form, by second variation, summed by tetrahedra", "program": "dft", "known_error": "On 20 ferromagnetic metals in our tests, given their measured structures and orders, it had the measured easy direction for 16 and the anisotropy constant within a factor of two for 10, but another order can reverse its sign. r²SCAN has no unique form for spins that can tilt. On 60 random magnets with small cells, in the DFT code but with smearing, older PAW data and coarser k-meshes, the spin–orbit part in its multicollinear form, which we trust less, differed from the projected form's by a median of 21%, and had the other sign for 6. In the projected form, second variation came within 10% of self-consistent runs for 56 of the 58 of those that had both."}, "notes": ["The anisotropy field is 2K/M, the magnetic hardness is √(K/μ₀M²), and the bound on the energy product is for a coercivity as large as that field.", "The anisotropy is for 0 K, and includes the dipolar energy. We haven't tested the orbital moments against measurements.", "The remaining notes are on the crystal's structure and ground state.", "Without a U, r²SCAN can turn an insulating sulfide or selenide with moments into a metal, as r²SCAN did GaV₄S₈ in our tests, though most such metals had no gap in HSE06 either.", "r²SCAN can give a metal moments that are too large, or that the real one lacks, and can choose the wrong order."], "caution": "The crystal's structure or ground state is in some doubt; see the notes after the results.", "values": {"anisotropy_constant_MJ_per_m3": 0.13, "anisotropy_energy_meV_per_magnetic_atom": 0.12, "easy_axis": "c", "direction_is_clear_of_the_k_point_error": true, "anisotropy_field_T": 1.3, "magnetic_hardness_parameter": 1.69, "bound_on_the_energy_product_kJ_per_m3": 11, "spin_magnetisation_T": 0.24, "orbital_moments_μB": {"spins along c": {"Cu": 0.029, "Mn": -0.002, "S": -0.002}, "spins along a": {"Cu": 0.032, "Mn": 0.003, "S": -0.002}}}, "structure": {"cell": {"a": 5.303, "c": 10.574}, "sites": [["Cu", "4d", 0, 0.5, 0.25], ["Zn", "2a", 0, 0, 0], ["Mn", "2b", 0, 0, 0.5], ["S", "8i", 0.2482, 0.2482, 0.3712]], "relaxed_in": "r²SCAN", "starting_structure": "a calculated one from the Alexandria database"}, "ground_state": {"method": "r²SCAN", "program": "dft", "energy_above_hull_meV_per_atom": 33, "magnetic_order": "ferrimagnetic"}, "notes_on_the_results": {"notes": ["Spin–orbit coupling is added to the collinear state by second variation. In r²SCAN the spin moments within atomic spheres are Cu −0.28, Mn 3.69, S −0.11 μB.", "The easy axis is c. Spins at right angles to it, along a, cost 0.116 meV per magnetic atom more, so K = 0.125 MJ/m³, to within about 0.024 from the k-points and how they are summed.", "In meV per magnetic atom, the energy along a less that along c is made of +0.111 from spin–orbit coupling in second variation with smearing, +0.012 from removing the smearing and −0.007 from the dipolar fields between the atoms (without a sample's shape). Half the change in each element's spin–orbit energy is Cu +0.068, Zn +0.010, Mn +0.091, S −0.060. That splits what two elements cause together equally between them, and would add up to the first part if second order were exact.", "Orbital moments are means over a site's atoms, projected on orthogonalised (Löwdin) atomic orbitals, in second variation, and positive where parallel to the atom's spin.", "The dipolar part is summed over the spin density of the run without spin–orbit coupling. It leaves out each atom's field on itself, taking an atom to be all the points that lie nearest to it.", "In its projected form, r²SCAN sees the spin density only along the direction that is being tested, so a tilt of the spins away from that direction has no exchange field.", "The finest k-mesh has 6,615 points. The directions' energies are summed on it by tetrahedra, which have no smearing but converge more slowly with the k-mesh. The density, the spin and orbital moments and the elements' shares have a Gaussian smearing of 0.1 eV. The PAW data and the cutoff, of 528 eV, are the defaults of the DFT code.", "The remaining notes are on the crystal's structure and ground state.", "The Mn ions lie on a symmetry axis and, by a rough count from the net moment, may have their d level partly filled. Uniform strains that split it led to no clearly lower state, but no run started from a Jahn–Teller distortion that alternates from ion to ion. So r²SCAN could have missed a gap that needs such a distortion, or an order of the orbitals or charges."]}, "run_times": {"this_property": ["r²SCAN single point (8 atoms, 245 k-points, spin-polarised): 29 s on 4 vCPUs (Intel Xeon).", "NumPy and SciPy, dipolar sum over the spin density: 6 s on 4 vCPUs (Intel Xeon).", "r²SCAN single point with force-theorem magnetic anisotropy, continued from the converged state, 2 runs (8 atoms, 245 k-points, spin-polarised): 4.0 min (1,960-point k-mesh for the non-self-consistent bands) and 7.7 min (6,615-point k-mesh for the non-self-consistent bands) on 4 vCPUs (Intel Xeon).", "Together these used 49 vCPU-minutes."]}}